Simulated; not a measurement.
{"formula": "CuIn5Se8", "space_group": "C2", "property": "band gap under pressure", "method": {"name": "r²SCAN+rVV10, from cells of slightly less and more volume with the shape and atoms relaxed, at 0 K", "program": "dft", "known_error": "In our tests of r²SCAN on nine mostly stiff crystals without moments, the gap's dE/d ln V was on average 1.0 eV from the measured one and its dE/dP 7 meV per GPa, though a soft crystal's error per GPa can be many times that."}, "notes": ["The remaining notes are on the crystal's structure and ground state.", "r²SCAN+rVV10 puts Cu's and Ag's filled d levels too high, so such a compound's gap is typically 0.6 to 1.1 eV too narrow, and can close."], "caution": "Some of these results are doubtful; see the notes after them.", "structure": {"cell": {"a": 8.155, "b": 11.553, "c": 8.146, "beta": 90.07}, "sites": [["Cu", "2a", 0, 0, 0], ["In", "2a", 0, 0.4875, 0], ["In", "2b", 0, 0.0085, 0.5], ["In", "2b", 0, 0.4973, 0.5], ["In", "4c", 0.239, 0.2478, 0.2379], ["Se", "4c", 0.0221, 0.6352, 0.2479], ["Se", "4c", 0.0255, 0.1273, 0.7659], ["Se", "4c", 0.2325, 0.8712, 0.0234], ["Se", "4c", 0.2473, 0.8607, 0.4779]], "relaxed_in": "r²SCAN+rVV10", "starting_structure": "a guess, made by putting other elements into another crystal's structure, and relaxing or resizing it with learned potentials"}, "values": {"gap_slope_with_pressure_meV_per_GPa": 22.6, "gap_slope_with_log_volume_eV": -0.81, "least_direct_gap_slope_with_log_volume_eV": -0.81, "hydrostatic_bulk_modulus_GPa": 35.8}, "ground_state": {"method": "r²SCAN+rVV10", "program": "dft", "energy_above_hull_meV_per_atom": 0, "band_gap_eV": 0.39, "magnetic_order": "none"}, "notes_on_the_results": {"notes": ["With 1% less and more volume (steps of 0.01 in ln V), and the shape and atoms relaxed, the pressure changes by +0.37 and −0.35 GPa, which is a bulk modulus of 35.8 GPa. Each 1% of volume changes a by 0.32%, b by 0.35% and c by 0.33%, and the angles too.", "The r²SCAN+rVV10 gap changes by +9 meV when squeezed and by −8 meV when stretched, so dE/d ln V is −0.81 eV and dE/dP is 22.6 meV per GPa.", "The gap stays direct, so the least direct gap has nearly the same slope.", "A slope of under 1 eV in the volume is within the method's error, so even its sign is unsure."]}, "run_times": {"this_property": ["r²SCAN+rVV10 relaxation in a fixed cell, 9 runs (14 atoms, 128 k-points): from 21 s (1 step) to 73 s (5 steps) on 16 vCPUs, summing to 6.7 min.", "r²SCAN+rVV10 single point with band energies, 3 runs (14 atoms, bands at 32 k-points): from 11 s (63 k-points) to 16 s (60 k-points) on 16 vCPUs, summing to 41 s.", "Together these used 2.0 vCPU-hours."]}}